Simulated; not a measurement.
{"formula": "C14H32Cl8Fe2N4O6", "space_group": "P-1", "property": "electric field gradients and quadrupole couplings", "method": {"name": "r²SCAN+rVV10", "program": "dft", "known_error": "In our tests on 74 crystals, none a known magnet or with a U, 83 quadrupole couplings lay typically 10% from the measured ones, but small ones can be far off, and in four salts with nearly degenerate d orbitals Fe's Mössbauer splittings were mostly 1.6 to 3 times too large."}, "notes": ["The gradients are for atoms at rest. Vzz is the tensor's principal value of largest size. A coupling is the size of eQVzz/h, for the isotope's tabulated quadrupole moment Q (Stone, IAEA, INDC(NDS)-0833, 2021). A site's number counts its element's sites in the structure's order.", "The gradients are those of the magnetic state, whose order, uneven filling of the orbitals or slight distortion can give a site a gradient or an asymmetry that the structure's symmetry forbids. Where it makes a site's atoms differ, the largest is given. An NQR line leaves out the hyperfine field of that order, which would split it.", "Our tests had no ²H, and no ¹⁴N in a molecule. Where water or a CH₃, NH₃ or NH₄ group turns, a measured coupling is an average, and can be far smaller.", "The remaining notes are on the crystal's structure and ground state.", "Without a U, the gap in r²SCAN+rVV10 of a compound with moments on an open d shell can be several times too narrow.", "r²SCAN+rVV10 can choose the wrong magnetic order, or give one to a crystal that really has none."], "caution": "Some of these results are doubtful; see the notes after them.", "structure": {"cell": {"a": 7.321, "b": 8.849, "c": 10.93, "alpha": 78.7, "beta": 76.2, "gamma": 88.97}, "sites": [["N", "2i", 0.0934, 0.2463, 0.3609], ["N", "2i", 0.1925, 0.2131, 0.1344], ["H", "2i", -0.0144, 0.2306, 0.6756], ["H", "2i", -0.0258, 0.4491, 0.2852], ["H", "2i", -0.0078, 0.031, 0.1726], ["H", "2i", 0.0465, 0.255, 0.4581], ["H", "2i", 0.1171, 0.4402, 0.0704], ["H", "2i", 0.0957, 0.7803, 0.8604], ["H", "2i", 0.0517, 0.9643, 0.6088], ["H", "2i", 0.1889, 0.7273, 0.3796], ["H", "2i", 0.189, 0.7983, 0.6375], ["H", "2i", 0.2055, 0.4735, 0.3055], ["H", "2i", 0.2615, 0.0619, 0.4163], ["H", "2i", 0.2367, 0.2009, 0.0401], ["H", "2i", 0.3447, 0.4216, 0.1019], ["H", "2i", 0.3073, 0.0066, 0.2096], ["H", "2i", 0.3818, 0.243, 0.3552], ["H", "2i", 0.4669, 0.1677, 0.1559], ["Fe", "2i", 0.3658, 0.3169, 0.7435], ["C", "2i", 0.0037, 0.8522, 0.8101], ["C", "2i", 0.053, 0.8495, 0.6663], ["C", "2i", 0.1138, 0.4016, 0.2743], ["C", "2i", 0.1981, 0.3818, 0.1362], ["C", "2i", 0.2763, 0.1661, 0.3427], ["C", "2i", 0.3246, 0.1288, 0.2081], ["C", "2i", 0.3989, 0.5102, 0.4923], ["O", "2i", 0.0768, 0.7897, 0.3891], ["O", "2i", 0.2704, 0.4368, 0.5784], ["O", "2i", 0.3804, 0.6003, 0.3918], ["Cl", "2i", 0.0599, 0.2526, 0.8636], ["Cl", "2i", 0.3465, 0.5669, 0.7989], ["Cl", "2i", 0.3891, 0.1007, 0.6492], ["Cl", "2i", 0.4628, 0.7732, 0.1091]], "relaxed_in": "r²SCAN+rVV10", "starting_structure": "a measured one from the Crystallography Open Database"}, "values": {"sites": {"N1": {"Vzz_1e21_V_per_m2": -2.91, "asymmetry": 0.03, "isotope": "14N", "quadrupole_coupling_size_MHz": 1.44, "highest_NQR_line_MHz": 1.09}, "N2": {"Vzz_1e21_V_per_m2": -1.59, "asymmetry": 0.08, "isotope": "14N", "quadrupole_coupling_size_MHz": 0.787, "highest_NQR_line_MHz": 0.607}, "H1": {"Vzz_1e21_V_per_m2": 3.89, "asymmetry": 0.11, "isotope": "2H", "quadrupole_coupling_size_MHz": 0.269, "highest_NQR_line_MHz": 0.209}, "H2": {"Vzz_1e21_V_per_m2": 2.62, "asymmetry": 0.08, "isotope": "2H", "quadrupole_coupling_size_MHz": 0.181, "highest_NQR_line_MHz": 0.139}, "H3": {"Vzz_1e21_V_per_m2": 2.61, "asymmetry": 0.06, "isotope": "2H", "quadrupole_coupling_size_MHz": 0.18, "highest_NQR_line_MHz": 0.138}, "H4": {"Vzz_1e21_V_per_m2": 1.97, "asymmetry": 0.05, "isotope": "2H", "quadrupole_coupling_size_MHz": 0.136, "highest_NQR_line_MHz": 0.104}, "H5": {"Vzz_1e21_V_per_m2": 2.69, "asymmetry": 0.07, "isotope": "2H", "quadrupole_coupling_size_MHz": 0.186, "highest_NQR_line_MHz": 0.143}, "H6": {"Vzz_1e21_V_per_m2": 2.63, "asymmetry": 0.08, "isotope": "2H", "quadrupole_coupling_size_MHz": 0.182, "highest_NQR_line_MHz": 0.14}, "H7": {"Vzz_1e21_V_per_m2": 2.7, "asymmetry": 0.06, "isotope": "2H", "quadrupole_coupling_size_MHz": 0.187, "highest_NQR_line_MHz": 0.143}, "H8": {"Vzz_1e21_V_per_m2": 3.59, "asymmetry": 0.13, "isotope": "2H", "quadrupole_coupling_size_MHz": 0.248, "highest_NQR_line_MHz": 0.194}, "H9": {"Vzz_1e21_V_per_m2": 2.67, "asymmetry": 0.07, "isotope": "2H", "quadrupole_coupling_size_MHz": 0.184, "highest_NQR_line_MHz": 0.141}, "H10": {"Vzz_1e21_V_per_m2": 2.62, "asymmetry": 0.07, "isotope": "2H", "quadrupole_coupling_size_MHz": 0.181, "highest_NQR_line_MHz": 0.139}, "H11": {"Vzz_1e21_V_per_m2": 2.73, "asymmetry": 0.07, "isotope": "2H", "quadrupole_coupling_size_MHz": 0.189, "highest_NQR_line_MHz": 0.145}, "H12": {"Vzz_1e21_V_per_m2": 2.86, "asymmetry": 0.03, "isotope": "2H", "quadrupole_coupling_size_MHz": 0.197, "highest_NQR_line_MHz": 0.15}, "H13": {"Vzz_1e21_V_per_m2": 2.61, "asymmetry": 0.07, "isotope": "2H", "quadrupole_coupling_size_MHz": 0.18, "highest_NQR_line_MHz": 0.139}, "H14": {"Vzz_1e21_V_per_m2": 2.63, "asymmetry": 0.08, "isotope": "2H", "quadrupole_coupling_size_MHz": 0.181, "highest_NQR_line_MHz": 0.14}, "H15": {"Vzz_1e21_V_per_m2": 2.65, "asymmetry": 0.08, "isotope": "2H", "quadrupole_coupling_size_MHz": 0.183, "highest_NQR_line_MHz": 0.141}, "H16": {"Vzz_1e21_V_per_m2": 2.68, "asymmetry": 0.07, "isotope": "2H", "quadrupole_coupling_size_MHz": 0.185, "highest_NQR_line_MHz": 0.142}, "Fe": {"Vzz_1e21_V_per_m2": -1.35, "asymmetry": 0.32}, "C1": {"Vzz_1e21_V_per_m2": 4.0, "asymmetry": 0.49}, "C2": {"Vzz_1e21_V_per_m2": 3.73, "asymmetry": 0.45}, "C3": {"Vzz_1e21_V_per_m2": 3.98, "asymmetry": 0.49}, "C4": {"Vzz_1e21_V_per_m2": 4.03, "asymmetry": 0.45}, "C5": {"Vzz_1e21_V_per_m2": 3.82, "asymmetry": 0.44}, "C6": {"Vzz_1e21_V_per_m2": 4.12, "asymmetry": 0.45}, "C7": {"Vzz_1e21_V_per_m2": 3.59, "asymmetry": 0.34}, "O1": {"Vzz_1e21_V_per_m2": -13.6, "asymmetry": 0.81, "isotope": "17O", "quadrupole_coupling_size_MHz": 8.42, "highest_NQR_line_MHz": 2.3}, "O2": {"Vzz_1e21_V_per_m2": -10.6, "asymmetry": 0.6, "isotope": "17O", "quadrupole_coupling_size_MHz": 6.55, "highest_NQR_line_MHz": 1.85}, "O3": {"Vzz_1e21_V_per_m2": -9.77, "asymmetry": 0.9, "isotope": "17O", "quadrupole_coupling_size_MHz": 6.05, "highest_NQR_line_MHz": 1.63}, "Cl1": {"Vzz_1e21_V_per_m2": 7.83, "asymmetry": 0.66, "Vzz_axis": "towards a neighbouring Fe", "isotope": "35Cl", "quadrupole_coupling_size_MHz": 15.5, "highest_NQR_line_MHz": 8.27}, "Cl2": {"Vzz_1e21_V_per_m2": 9.23, "asymmetry": 0.1, "Vzz_axis": "towards a neighbouring Fe", "isotope": "35Cl", "quadrupole_coupling_size_MHz": 18.2, "highest_NQR_line_MHz": 9.14}, "Cl3": {"Vzz_1e21_V_per_m2": 9.06, "asymmetry": 0.05, "Vzz_axis": "towards a neighbouring Fe", "isotope": "35Cl", "quadrupole_coupling_size_MHz": 17.9, "highest_NQR_line_MHz": 8.95}, "Cl4": {"Vzz_1e21_V_per_m2": 8.63, "asymmetry": 0.46, "Vzz_axis": "towards a neighbouring Fe", "isotope": "35Cl", "quadrupole_coupling_size_MHz": 17.1, "highest_NQR_line_MHz": 8.83}}}, "ground_state": {"method": "r²SCAN+rVV10", "program": "dft", "energy_above_hull_meV_per_atom": 143, "magnetic_order": "antiferromagnetic"}, "notes_on_the_results": {"notes": ["By Löwdin's projections, Cl2's p orbital along the axis of Vzz holds 1.79 electrons, and the two across it 1.93 each on average; Cl3's p orbital along the axis of Vzz holds 1.78 electrons, and the two across it 1.93 each on average; Cl4's p orbital along the axis of Vzz holds 1.77 electrons, and the two across it 1.91 each on average. These counts move charge from anions to cations, so they compare only between sites with like neighbours, and to about 0.03 electron. In our tests an imbalance of under 0.2 electron followed the gradient poorly.", "Where the asymmetry is near 1, Vzz's sign and axis say little.", "The remaining notes are on the crystal's structure and ground state.", "Its volume ends 5% smaller than in the measured structure from which it began. The calculation leaves out thermal and zero-point expansion."]}, "run_times": {"this_property": ["r²SCAN+rVV10 single point with electric field gradients (132 atoms, 36 k-points, spin-polarised): 3.3 min on 16 vCPUs (AMD EPYC).", "r²SCAN+rVV10 single point (132 atoms, 36 k-points, spin-polarised): 5.1 min on 16 vCPUs (AMD EPYC).", "Together these used 2.2 vCPU-hours."]}}